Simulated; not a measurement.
{"formula": "C8H24O4P2S", "space_group": "P4_2/nmc", "property": "effective masses", "method": {"name": "r²SCAN+rVV10 without spin–orbit coupling or phonons, as the bare bands' conductivity masses, averaged over each edge's carriers at 300 K", "program": "The DFT code and BoltzTraP2 26.3.1"}, "notes": ["A carrier's mass is the harmonic mean over directions.", "The distance to the next band is the least at one k-point, among the states within 0.1 eV of the edge.", "A density-of-states mass gives the effective density of states at 300 K, and can lie under the conductivity mass where a band isn't parabolic.", "Values are capped at 50 mₑ. A heavier mass is only rough, and the interpolation's noise can make it far too light.", "The remaining notes are on the crystal's structure and ground state.", "In a crystal of molecules, the gap in r²SCAN+rVV10 was typically 35 to 45% narrower than by G₀W₀ in our tests."], "caution": "Some of these results are doubtful; see the notes after them.", "structure": {"origin_choice": 2, "cell": {"a": 7.274, "c": 12.026}, "sites": [["C", "8g", 0.25, 0.0579, 0.501], ["C", "8g", 0.25, 0.0483, 0.8233], ["H", "8g", 0.25, 0.0922, 0.7369], ["H", "8g", 0.25, 0.5718, 0.4553], ["H", "16h", 0.0312, 0.6264, 0.6605], ["H", "16h", 0.0731, 0.1277, 0.0532], ["P", "4d", 0.25, 0.25, 0.409], ["O", "8g", 0.25, 0.5824, 0.1784], ["S", "2a", 0.75, 0.25, 0.75]], "relaxed_in": "r²SCAN+rVV10", "starting_structure": "a measured one from the Crystallography Open Database"}, "values": {"electron_mass_mₑ": 2.6, "electron_masses_by_direction_mₑ": {"in the ab plane": 1.8, "along c": 20}, "electron_density_of_states_mass_mₑ": 4.6, "effective_density_of_conduction_states_at_300_K_per_cm3": 2.4e+20, "conduction_bottom_at": "Γ", "distance_to_the_next_conduction_band_eV": 0.0, "hole_mass_mₑ": "over 50", "hole_masses_by_direction_mₑ": {"in the ab plane": "over 50", "along c": "over 50"}, "hole_density_of_states_mass_mₑ": 36, "effective_density_of_valence_states_at_300_K_per_cm3": 5.4e+21, "valence_top_at": "M", "distance_to_the_next_valence_band_eV": 0.0}, "ground_state": {"method": "r²SCAN+rVV10", "program": "dft", "energy_above_hull_meV_per_atom": 119, "magnetic_order": "none"}, "notes_on_the_results": {"notes": ["Two bands meet at the conduction bottom, to within 5 meV.", "The valence band comes within 0.02 eV of its top at Γ too.", "Holes, whose edge lies at M: 88 mₑ in the ab plane and 96 along c, with a harmonic mean of 90. Their band comes within 0.02 eV of that edge at Γ, where the gap counts as direct. Their density-of-states mass, with all bands and valleys, is 35.8 mₑ. Two bands meet at the edge, to within 5 meV.", "The remaining notes are on the crystal's structure and ground state.", "Its volume ends 6% smaller than in the measured structure from which it began. The calculation leaves out thermal and zero-point expansion."], "on_the_method": {"known_error": "We have no test on crystals of molecules or on bands as narrow as its holes', whose masses depend strongly on the functional, and whose real carriers often hop as small polarons."}}, "run_times": {"this_property": ["r²SCAN+rVV10 single point with band energies, 6 runs (78 atoms, 16 k-points): from 13 s (bands at 12 k-points) to 2.0 min (bands at 320 k-points) on 16 vCPUs, summing to 4.8 min.", "BoltzTraP2, band interpolation and Boltzmann transport (78 atoms, 10 bands, 285 irreducible k-points): 6 s on 4 vCPUs (Intel Xeon).", "Together these used 77 vCPU-minutes."]}}